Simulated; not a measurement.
{"formula": "Zr2TeSe3", "space_group": "C2/m", "property": "refractive index and optical absorption", "method": {"name": "r²SCAN+rVV10 by independent particles, moved to HSE06's gap, without excitons, local fields, phonons or spin–orbit coupling", "program": "dft", "known_error": "In our tests on 54 crystals with direct gaps over 1.2 eV, it missed the refractive index measured below the gap by 3% on average, while Abbe numbers were about a quarter too high, and absorption near the edge was often only half the measured."}, "caution": "Some of these results are doubtful; see the notes after them.", "structure": {"cell": {"a": 14.427, "b": 3.84, "c": 13.296, "beta": 117.56}, "sites": [["Zr", "4i", 0.2463, 0, 0.1213], ["Zr", "4i", 0.2526, 0, 0.6242], ["Te", "4i", 0.1077, 0, 0.7196], ["Se", "4i", 0.1287, 0, 0.23], ["Se", "4i", 0.3715, 0, 0.0186], ["Se", "4i", 0.3705, 0, 0.5177]], "relaxed_in": "r²SCAN+rVV10", "starting_structure": "a calculated one from the Alexandria database"}, "values": {"refractive_index_at_long_wavelengths": 3.62, "electronic_permittivity": 13.1, "refractive_index_at_589_nm": 3.37, "refractive_index_at_589_nm_by_polarisation": {"along c": 3.72, "along b": 3.42, "perpendicular to the bc plane": 3.09}, "birefringence_at_long_wavelengths": 0.909, "birefringence_at_589_nm": 0.63, "abbe_number": null, "onset_of_direct_absorption_at_1_per_μm_eV": 0.92, "onset_above_band_gap_eV": 0.55, "onset_of_direct_absorption_at_10_per_μm_eV": 1.28, "direct_absorption_at_589_nm_per_μm": 53, "efficiency_of_an_ideal_solar_cell_0.5_μm_thick_by_direct_absorption_percent": 6.1}, "ground_state": {"method": "r²SCAN+rVV10", "program": "dft", "energy_above_hull_meV_per_atom": 6, "magnetic_order": "none"}, "notes_on_the_results": {"notes": ["Every transition is moved up by 0.26 eV, which makes the least direct gap 0.45 eV, as in HSE06. The band gap in HSE06 is 0.37 eV, and without phonons nothing is absorbed between the two.", "The transition across r²SCAN+rVV10's least direct gap, at Γ, is forbidden or nearly so: its Kane energy 2|p|²/m is under 0.01 eV. The first transition at that point whose mean Kane energy is 1 eV or more lies 0.65 eV higher.", "Direct absorption that is under 1 per μm, but can still matter in a thick piece, begins at the least direct gap of 0.45 eV.", "Some polarisation reaches 1 per μm at 0.89 eV, and at 1.49 eV all of them do, a spread of 0.60 eV. The first polarisation lies along b and the last perpendicular to the bc plane, 90° apart.", "Up to 7 eV, the mean ε₂, smoothed by 0.1 eV, has peaks of 17 at 2.0 eV and 10 at 4.7 eV.", "Light of 589 nm lies above the direct gap, so the index there is the real part of a complex one, which we haven't tested and which can change fast with the wavelength. The mean index doesn't rise from 656 nm to 486, where it is 4.01 and 2.73, so it has no Abbe number.", "Sunlight (AM1.5G) offers 67.2 mA/cm² above the band gap of 0.37 eV, of which a film 500 nm thick on a mirror, with no reflection at its front, absorbs 51.0 by direct transitions. With only the radiative loss of a perfect absorber with that gap, a film's efficiency would be 6.1%. That is as uncertain as the absorption near the edge.", "The shift exceeds the gap that it corrects, so the strength of the absorption near the edge is uncertain. Local fields would lower the index and the absorption most for light polarised perpendicular to its layers. In our tests on four layered semiconductors, that index less the one within the layers was 0.2 to 0.6 too high, so a large birefringence may be half the real one, and a small one many times too small or of the wrong sign. If p, d or f levels of Te form a band edge, spin–orbit coupling mixes them, which can brighten a weak or forbidden transition, though not one that parity forbids, and can shrink the spread between polarisations.", "Spin–orbit coupling, which is left out, narrows the least direct gap by 0.12 eV, and may move the onsets by as much. A solar cell's efficiency could be far from this one.", "Spin–orbit coupling may invert these bands, which would make this spectrum's edge false.", "The onsets share the error of HSE06's gap. In our tests on 27 semiconductors to which it gave under 1 eV, HSE06 missed the measured gap by 0.2 eV on average.", "The remaining notes are on the crystal's structure and ground state.", "In r²SCAN+rVV10, a gap as narrow as this crystal's is often half the real one, or less.", "Spin–orbit coupling takes the ground state's density of states at the Fermi level from 0.00 to 0.03 per eV per atom."]}, "run_times": {"this_property": ["HSE06 single point with band energies, 2 runs (12 atoms, 54 k-points, bands at 5 k-points): 35 to 48 s each on 16 vCPUs (AMD EPYC).", "r²SCAN+rVV10 single point with independent-particle optics (12 atoms, 108 k-points, 167 bands, k·p interpolation between the k-points): 41 s on 16 vCPUs (AMD EPYC).", "r²SCAN+rVV10 single point with independent-particle optics (12 atoms, 108 k-points, 1 k-point for the optics, 36 empty bands): 17 s on 16 vCPUs (AMD EPYC).", "Together these used 38 vCPU-minutes."]}}